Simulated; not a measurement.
{"material": "amorphous Al₉₄Si₆ oxynitride with 28% N", "nominal_atomic_percent": {"Al": 40.13, "N": 16.04, "O": 41.26, "Si": 2.56}, "how_its_cells_were_made": "The learned potential PET-MAD-S 1.6 cooled 6 melts of about 100 atoms (starting temperature 3600 to 3900 K) at 79 to 85 K/ps, with its pressure corrected to DFT's, to 45% of their starting temperature, and then to 300 K in a few ps. VASP, in r²SCAN+rVV10 without spin, then relaxed each glass's atoms and volume at 0 K. Springs kept the hot anions from pairing. So fast a quench leaves more disorder than a real glass has, and the composition may really crystallise or unmix.", "cell": "Number 5 of 6. One cell's values scatter about the glass's.", "atoms_in_the_cell": {"Al": 40, "N": 16, "O": 42, "Si": 3}, "structure": {"method": "A learned potential's quench, last relaxed in r²SCAN+rVV10 by our DFT code.", "cubic_cell_side_angstrom": 10.287, "positions_angstrom": {"Al": [[0.91, 5.1, 7.04], [0.65, 6.06, 1.94], [8.4, 1.66, 9.56], [2.57, 5.95, 4.54], [7.43, 7.88, 3.77], [3.68, 3.18, 0.3], [9.63, 3.32, 1.86], [0.98, 2.08, 5.69], [1.84, 1.72, 1.78], [1.39, 8.12, 8.25], [4.44, 3.74, 2.96], [7.93, 4.6, 9.93], [5.29, 3.35, 8.37], [0.02, 9.76, 0.38], [0.64, 5.33, 9.69], [3.65, 3.82, 5.65], [4.78, 0.72, 2.27], [6.76, 0.74, 6.89], [4.54, 8.34, 4.04], [0.9, 2.21, 8.92], [4.09, 9.62, 7.49], [3.6, 6.72, 6.78], [8.95, 5.09, 4.8], [3.85, 1.04, 5.0], [7.41, 5.17, 2.67], [6.48, 1.69, 4.44], [6.69, 2.59, 1.45], [5.22, 8.29, 1.16], [1.98, 8.88, 5.46], [7.52, 10.07, 1.68], [5.5, 0.73, 9.65], [6.41, 5.06, 6.88], [2.59, 9.11, 2.62], [7.68, 9.17, 8.9], [9.43, 7.68, 5.98], [2.87, 0.01, 10.13], [9.97, 9.85, 3.69], [5.83, 6.42, 9.09], [8.57, 7.12, 0.29], [9.99, 0.08, 6.8]], "N": [[0.53, 8.71, 6.68], [3.26, 7.57, 5.13], [7.77, 1.85, 5.72], [3.89, 10.05, 3.55], [8.25, 3.02, 0.6], [6.61, 1.15, 2.61], [5.96, 9.36, 7.61], [6.68, 8.51, 2.23], [7.27, 0.27, 10.15], [3.73, 7.59, 2.29], [2.64, 2.39, 5.26], [4.52, 9.97, 0.71], [7.62, 6.17, 4.14], [5.45, 6.65, 7.17], [2.57, 5.23, 6.31], [6.51, 4.73, 8.77]], "O": [[6.12, 3.98, 2.4], [9.33, 10.03, 2.01], [8.86, 4.14, 3.22], [5.52, 0.67, 5.59], [0.79, 1.37, 7.38], [3.53, 2.27, 2.06], [1.08, 6.42, 8.33], [1.92, 6.37, 0.59], [7.54, 5.75, 1.03], [5.32, 2.35, 0.3], [3.17, 8.08, 7.88], [4.93, 2.51, 4.16], [8.42, 0.03, 7.63], [8.71, 2.76, 8.17], [1.26, 5.83, 3.48], [3.76, 3.81, 9.01], [6.09, 1.76, 8.23], [0.01, 0.67, 5.09], [1.78, 10.22, 1.46], [9.22, 8.66, 9.76], [0.38, 4.52, 1.04], [9.2, 5.75, 9.49], [7.92, 4.48, 6.22], [5.16, 3.84, 6.61], [10.12, 3.47, 5.96], [1.26, 9.03, 3.79], [0.43, 2.17, 2.54], [6.98, 7.65, 9.64], [0.87, 3.94, 8.56], [8.88, 8.68, 4.51], [4.62, 6.83, 0.07], [6.07, 8.27, 5.0], [9.78, 7.26, 1.59], [3.84, 0.51, 8.73], [3.93, 4.88, 4.15], [7.93, 7.68, 6.89], [10.09, 1.13, 9.89], [3.72, 4.68, 1.43], [3.07, 10.1, 6.14], [2.21, 1.98, 10.26], [1.48, 9.29, 9.57], [10.05, 6.03, 5.87]], "Si": [[3.46, 6.3, 1.15], [8.6, 3.0, 6.57], [6.35, 8.02, 6.64]]}}, "density": {"method": "The volume that VASP's r²SCAN+rVV10 gave after the learned potential's quench.", "known_error": "It was 4% from the measured density (root mean square) in 45 oxide glasses and dense films.", "g_per_cm3": 3.14}, "thermal_conductivity": {"method": "Calculated by the harmonic theory of Allen and Feldman, in r²SCAN+rVV10 without spin, by our plane-wave PAW DFT code. That relaxed the cell's atoms again at its volume, to 0.003 eV/Å, and found its force constants by perturbation theory, at 500 eV and Γ. They were interpolated to 4×4×4 wavevectors, with the long-ranged forces of the Born charges. A mode's diffusivity sums its couplings to the others by the heat flux, and we gave that sum's delta function a Gaussian's standard deviation of 1.6 meV, which is four spacings of the lower half of the modes. The modes have Bose–Einstein statistics, and the structure is frozen at every temperature. Anharmonicity, the long free paths of sound waves, any electrons' heat and a film's interfaces are left out.", "known_error": "It usually reads low, and it failed its check on films. For about 55 bulk oxide glasses at room temperature, it gave a median 0.8 of the measured value, and 0.65 to 1.1 for eight in ten. About a quarter of those were measured as diffusivities, which we multiplied by our own heat capacities. For 19 oxide and nitride films the median was 0.8 too, but that range was 0.5 to 1.6, and it predicted the changes between one laboratory's films no better than assuming none. In–Zn and In–Ga–Zn oxides read 0.45 to 0.75, and no oxide of Hf or Zr could be checked. Other temperatures are nearly unchecked, and the cold values can be much lower still, as Si₃N₄'s was at 100 K.", "cautions": ["Some of these results are doubtful; see the notes after them."], "at_300_k_w_per_m_k": 1.54, "along_x_y_and_z_at_300_k_w_per_m_k": [1.58, 1.51, 1.55], "by_temperature_w_per_m_k": {"100 K": 0.581, "150 K": 0.934, "200 K": 1.2, "250 K": 1.4, "300 K": 1.54, "400 K": 1.73, "500 K": 1.84, "600 K": 1.9}, "notes_on_the_results": {"cautions": ["In this cell, the Bragg reflections are near or over our limit for a glass, so there may be some crystalline order."]}}, "dielectric_response": {"method": "Perturbation theory in r²SCAN+rVV10 by our DFT code, on a shifted 2×2×2 mesh, with the ions' part from the harmonic modes at Γ. One soft mode can dominate that part in a cell.", "known_error": "These weren't themselves checked against measurements. In 356 oxide cells both constants were a median 2% above those of a method in VASP, whose static constant erred by about 25% against measured oxides. That one was 1.6 to 1.8 times too high for five of nine films with much La or Zr, and only 0.4 to 0.6 of the four highest measured constants, those of Nb₂O₅, SrTa₂O₆, LaLuO₃ and a bismuth borate.", "electronic_dielectric_constant": 3.23, "static_dielectric_constant": 11.4, "mean_born_charges_e": {"Al": 2.72, "N": -2.25, "O": -1.96, "Si": 3.17}}, "run_times": ["r²SCAN+rVV10 relaxation, perturbation theory with a field and Allen–Feldman sums in our DFT code (101 atoms): 323 s on 16 vCPUs (AMD EPYC)."]}